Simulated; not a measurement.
{"formula": "ScZrFe2", "space_group": "Fm-3m", "property": "plasma frequency and Fermi velocity", "method": {"name": "r²SCAN", "program": "The DFT code and BoltzTraP2 26.3.1", "known_error": "In our tests on 28 metals, its plasma frequencies missed the measured ones by 13% in the median and were mostly too high, most of all in the magnets Fe and FeSn, at 1.7 and 2.6 times the measured."}, "notes": ["BoltzTraP2 interpolated the bands from 160 irreducible k-points. The sums over the Fermi surface are at 300 K, without spin–orbit coupling, averaged over magnetic domains. The plasma frequency is Drude's, unscreened. All electrons are taken to have one mean free path λ, which isn't calculated. Correlations that make electrons heavier are left out.", "These are the figures of the magnetic order that is given, and can change much with that order.", "The remaining notes are on the crystal's structure and ground state.", "r²SCAN puts the magnetic metals Cr, Fe and Co too low in energy beside many of their compounds, so one that has been made can seem unstable, most of all where that element is among its competing phases.", "r²SCAN can give a metal moments that are too large, or that the real one lacks, and can choose the wrong order."], "structure": {"cell": {"a": 6.401}, "sites": [["Sc", "4a", 0, 0, 0], ["Zr", "4b", 0.5, 0.5, 0.5], ["Fe", "8c", 0.25, 0.25, 0.25]], "relaxed_in": "r²SCAN", "starting_structure": "a calculated one from the Alexandria database"}, "values": {"plasma_frequency_eV": 3.16, "rms_fermi_velocity_1e5_m_per_s": 2.35, "resistivity_times_mean_free_path_1e-16_ohm_m2": 12.7}, "ground_state": {"method": "r²SCAN", "program": "dft", "energy_above_hull_meV_per_atom": 205, "magnetic_order": "antiferromagnetic"}, "notes_on_the_results": {"notes": ["On their own k-mesh, these sums have 1.13 states per eV and atom at the Fermi level."]}, "run_times": {"this_property": ["r²SCAN single point with band energies, 3 runs (8 atoms, 1,728 k-points, spin-polarised): from 21 s (bands at 63 k-points) to 29 s (bands at 320 k-points) on 16 vCPUs (AMD EPYC), summing to 76 s.", "BoltzTraP2, band interpolation and Boltzmann transport, 2 runs (8 atoms, 16 bands): 5 s (160 irreducible k-points) and 6 s (63 irreducible k-points) on 4 vCPUs (AMD EPYC).", "Together these used 21 vCPU-minutes."]}}